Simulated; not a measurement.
{"material": "ZrO2 with La on 12.5% of the cation sites, Si on 6.25% of the cation sites and compensating vacancies on 3.12% of the O sites, stress-free", "series": ["Fluorite oxides with 4 La on cation sites, 2 Si on cation sites and 2 anion vacancies, in a cell of 32 formula units, stress-free: the host changes", "ZrO2 with 4 X on cation sites, 2 Si on cation sites and 2 anion vacancies, in a cell of 32 formula units, stress-free: the element X changes", "ZrO2 with 2n La on cation sites, n Si on cation sites and n anion vacancies, in a cell of 32 formula units, stress-free: the number n changes", "ZrO2 with 4 La on cation sites, 2 X on cation sites and 2 anion vacancies, in a cell of 32 formula units, stress-free: the element X changes"], "method": "Plane-wave PAW DFT in our DFT code, with static nuclei, in a neutral periodic cell of 32 formula units, Zr26La4Si2O62. Structures were searched with the learned potential PET-MAD, which also proposed the steps, and relaxed on r²SCAN+rVV10's forces at the k-point (¼, ¼, ¼). Values in r²SCAN, PBEsol and LDA are each relaxed again in that functional, on its own lattice, and HSE06's are single points on the r²SCAN+rVV10 structures. Energies, gaps and charges are taken on four k-points that include Γ, after a search for lower electronic states, which also tries spin in the main method, and in the others if the gap is narrow. A gap is between the last filled and the first empty level there, a defect's included. The smooth cutoff is centred at 570 eV, or 510 eV in HSE06. The cell's edges are free and its angles held. The polar phase's long axis is a, its polar and spacer layers alternate along b, and its polar axis is c. Space groups are those of the pure oxides. The starting state was tested for a plateau by relaxing its atoms further, towards 0.001 eV/Å, and then its cell if they moved, and any fall of over 0.5 meV per formula unit was kept. The reversed states and any minimum on a route weren't tested so. The cations are in one fixed quasi-random arrangement. Coordinations are Hoppe's effective ones, with their weighted bond lengths. The dopants' and vacancies' sites aren't searched again in the reversed state, so it can differ in energy. Uniform reversal is a climbing elastic band on which the rows of anions along c are held in step, as is the ions' net shift along a and b. The atoms are otherwise free. A barrier is its top over the starting state. That top wasn't tested for a second unstable direction, so a lower way may lie beside it. The polarisation is half the charge that a reversal moves along c, by Berry phases. Those phases, and the images' and the reversed state's energies, are at (¼, ¼, ¼). The steepest slope is the field along c at which the band's own path would run downhill throughout. Nothing is relaxed in a field, so it only estimates the intrinsic coercive field. Real films switch by nuclei and moving walls, at lower fields.", "known_errors": ["The checks against measurements give mean differences, for r²SCAN+rVV10 unless another method is named. Our marks were set beforehand. A value's is in brackets, and changes between compositions or stresses have to be within 50% of their size, with 80% going the right way.", "The polarisation by the tetragonal route, against spontaneous ones inferred from Y-doped HfO2 films: 12% off on 3 values (mark 20%). This met our marks.", "That polarisation, against √3 times the remanent one of (111) HfO2 films with Ce, Y or Zr: 2.1 times as large on 5 values (mark 20%); the changes are 46% off; 2 of 2 go the right way. This missed our marks. A remanent value counts only the part of a film that is polar and switches.", "The steepest slope of a uniform reversal's energy against its polarisation, on the route where it's least, against the coercive fields along c of (111) HfO2 films with Ce, Y or Zr: 7.7 times as large on 5 values (mark 50%). This missed our marks. Films switch by nuclei and moving walls.", "Barriers have no measured values. Other dopants weren't checked, nor the effects of vacancies or strain.", "VASP's r²SCAN+rVV10 differs by 4% on 22 barriers (of 74 meV per formula unit on average).", "In undoped crystals, on 24 barriers (of 106 meV per formula unit on average), the differences from the RPA are 5% for r²SCAN+rVV10, 7% for r²SCAN, 5% for PBEsol, 9% for LDA and 12% for HSE06.", "The free path is searched twice, the second time harder, and the lower sound one is kept. ", "Our DFT code warns that the Berry phases' mesh is coarse, but 2×2×4 k-points changed 15 polarisations by 0.3% at most.", "Another quasi-random arrangement of the dopants changed 48 uniform barriers by 11% on average, and 37 meV per formula unit at most."], "doubts": ["Some of these results are doubtful; see the notes after them."], "starting_state": {"r²SCAN+rVV10": {"a_b_c_A": [5.364, 5.123, 5.157], "volume_per_cation_site_A3": 35.43, "by_element": {"La": {"coordination": 7.0, "bond_A": 2.428, "bader_charge_e": 2.16}, "Zr": {"coordination": 6.2, "bond_A": 2.13, "bader_charge_e": 2.68}, "Si": {"coordination": 4.0, "bond_A": 1.66, "bader_charge_e": 3.29}, "O": {"coordination": 2.8, "bond_A": 2.077, "bader_charge_e": -1.37}}, "mean_anion_shifts_from_fluorite_A": {"tetragonal_along_a": 0.372, "polar_along_c": 0.201, "antipolar_along_c": 0.221}}, "gap_eV": {"r²SCAN+rVV10": 4.13, "HSE06": 5.24}}, "uniform_reversal": {"by the tetragonal structure": {"motion": "The threefold oxygens go back through their fluorite sites, and the same layers end polar.", "no_band_to_a_reversed_state": "In r²SCAN+rVV10 the reversed state relaxed to a structure nearer to the tetragonal phase. It ended 0.49 Å rms from the pure tetragonal phase, with 15 atoms over 0.7 Å from its sites, and 32% of the way to the antipolar phase.", "r²SCAN+rVV10": {"tetragonal_minimum": "a distorted one, in which only 41% of the Hf and Zr that could have eight bonds keep them", "anions'_mean_travel_against_the_cations_A": 0.152, "effective_charge_of_an_anion_over_that_travel_e": -1.94, "images": {"charge_switched_uC_per_cm2": [0.0, 4.2, 8.8, 14.6, 20.0, 22.5, 25.8], "energy_meV_per_formula_unit": [0.0, 3.4, 6.4, 0.3, -9.4, -10.5, -24.9], "largest_force_left_eV_per_A": 0.04}}, "top": {"r²SCAN+rVV10": {"a_b_c_A": [5.344, 5.128, 5.157], "volume_per_cation_site_A3": 35.33, "by_element": {"La": {"coordination": 7.2, "bond_A": 2.43, "bader_charge_e": 2.16}, "Zr": {"coordination": 6.1, "bond_A": 2.129, "bader_charge_e": 2.68}, "Si": {"coordination": 4.0, "bond_A": 1.657, "bader_charge_e": 3.3}, "O": {"coordination": 2.8, "bond_A": 2.077, "bader_charge_e": -1.37}}, "mean_anion_shifts_from_fluorite_A": {"tetragonal_along_a": 0.344, "polar_along_c": 0.141, "antipolar_along_c": 0.158}}, "gap_eV": {"r²SCAN+rVV10": 4.14, "HSE06": 5.24}}}, "with the layers changing roles": {"motion": "The spacer layers turn polar as the polar ones turn into spacers. Halfway is the Pbcn structure, or the tetragonal one where the antipolar shift vanishes.", "no_band_to_a_reversed_state": "In r²SCAN+rVV10 the reversed state relaxed to a structure nearer to the tetragonal phase. It ended 0.43 Å rms from the pure tetragonal phase, with 12 atoms over 0.7 Å from its sites, and 23% of the way to the antipolar phase."}, "across the cation planes": {"motion": "The threefold oxygens go on through a plane of cations, by the Pbcm structure. That moves charge the opposite way to the other two routes.", "no_band_to_a_reversed_state": "In r²SCAN+rVV10 the reversed state relaxed to a structure nearer to the tetragonal phase. It ended 0.45 Å rms from the pure tetragonal phase, with 8 atoms over 0.7 Å from its sites, and 29% of the way to the antipolar phase."}}, "notes_on_the_results": {"doubts": ["The cell that is listed as the polar phase is strongly distorted, and lies 26% of the way to the tetragonal phase. The other energies count from it.", "In r²SCAN, the polar phase relaxed to a structure nearer to the tetragonal phase. It ended 0.38 Å rms from the pure tetragonal phase, with 5 atoms over 0.7 Å from its sites, and 29% of the way to the polar phase."]}, "run_times": ["tighter r²SCAN+rVV10 relaxations of the phases in our DFT code, 9 runs (94 atoms): 67 to 280 s each on 8 vCPUs (Intel Xeon).", "one route's r²SCAN+rVV10 relaxations and elastic bands in our DFT code, with starts and steps from PET-MAD, 3 runs (94 atoms): 628 to 3,380 s each on 8 vCPUs (AMD EPYC, Intel Xeon).", "r²SCAN+rVV10 single points in our DFT code, with a search for lower electronic states and Bader charges (94 atoms): 1,206 s on 8 vCPUs (Intel Xeon).", "the phases, bands and saddle relaxed again in r²SCAN, in our DFT code, with steps from PET-MAD (94 atoms): 802 s on 8 vCPUs (Intel Xeon).", "tighter r²SCAN relaxations of the phases in our DFT code (94 atoms): 183 s on 8 vCPUs (AMD EPYC).", "r²SCAN single points in our DFT code, with a search for lower electronic states (94 atoms): 280 s on 8 vCPUs (AMD EPYC).", "the phases, bands and saddle relaxed again in PBEsol, in our DFT code, with steps from PET-MAD (94 atoms): 243 s on 8 vCPUs (Intel Xeon).", "tighter PBEsol relaxations of the phases in our DFT code (94 atoms): 355 s on 8 vCPUs (Intel Xeon).", "PBEsol single points in our DFT code, with a search for lower electronic states (94 atoms): 222 s on 8 vCPUs (Intel Xeon).", "the phases, bands and saddle relaxed again in LDA, in our DFT code, with steps from PET-MAD (94 atoms): 225 s on 8 vCPUs (Intel Xeon).", "tighter LDA relaxations of the phases in our DFT code (94 atoms): 422 s on 8 vCPUs (Intel Xeon).", "LDA single points in our DFT code, with a search for lower electronic states (94 atoms): 69 s on 8 vCPUs (AMD EPYC).", "HSE06 single points in our DFT code, with a search for lower electronic states (94 atoms): 40 s on one H100.", "r²SCAN+rVV10 single points in our DFT code, with a search for lower electronic states and Berry phases (94 atoms): 568 s on 8 vCPUs (Intel Xeon).", "r²SCAN+rVV10 single points in our DFT code, with a search for lower electronic states (94 atoms): 375 s on 8 vCPUs (Intel Xeon)."]}